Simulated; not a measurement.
{"formula": "MnNi14Al", "space_group": "P4/mmm", "property": "orbital make-up of the electronic states", "method": {"name": "r²SCAN, with Löwdin's projections of the states", "program": "our DFT code", "known_error": "In our tests on 61 crystals, our DFT code and VASP agreed within 0.05 eV on a centre and 1 point on a share nine times in ten, but another choice of orbitals often changes a share by 10 to 60% of itself, and typically moves a centre by 0.1 eV, or by 0.3 for an early metal's d and 0.7 for a metal's p."}, "notes": ["Our DFT code projects the states on free atoms' orbitals, made orthogonal by Löwdin's method, and our own script averages over energy, so counts and shares are approximate.", "A shell's centre is the mean energy of the middle 80% of its filled states, over all its element's atoms, and its marks are the means around their 10% and 90% points. Its count includes its share of the bonds, so a formally empty shell has one too.", "Energies are from the Fermi level, and states are counted down to −12 eV, or −17 for Al 3p. A shell may have gaps between its marks, so its centre is a mean and needn't be a level. Weight in a distant band can pull a mark far out, and the centre too.", "Densities of states are of both spins, and are converged to about 5%, except beside narrow peaks and in dips. Those at the Fermi level are averaged over about 0.1 eV, so beside a steep edge they take in its tail.", "The rest of the states lies in shells that aren't named, such as most elements' outer s, or in no orbital, as between the atoms. Most metals' empty p shells aren't projected on, so their neighbours' counts and shares take in part of that weight.", "The remaining notes are on the crystal's structure and ground state.", "r²SCAN can give a metal moments that are too large, or that the real one lacks, and can choose the wrong order."], "structure": {"cell": {"a": 4.96, "c": 7.032}, "sites": [["Mn", "1a", 0, 0, 0], ["Ni", "1b", 0, 0, 0.5], ["Ni", "1d", 0.5, 0.5, 0.5], ["Ni", "2e", 0, 0.5, 0.5], ["Ni", "2f", 0, 0.5, 0], ["Ni", "8r", 0.2506, 0.2506, 0.2555], ["Al", "1c", 0.5, 0.5, 0]], "relaxed_in": "r²SCAN", "starting_structure": "a calculated one from the Alexandria database"}, "values": {"filled_shells": {"Mn 3d": {"electrons_per_atom": 5.7, "centre_eV": -2.74, "lower_mark_eV": -4.8, "upper_mark_eV": -0.9}, "Ni 3d": {"electrons_per_atom": 8.8, "centre_eV": -2.29, "lower_mark_eV": -4.2, "upper_mark_eV": -0.8}, "Al 3p": {"electrons_per_atom": 2.7, "centre_eV": -4.4, "lower_mark_eV": -7.0, "upper_mark_eV": -1.5}}, "states_at_the_fermi_level_per_eV_per_atom": 1.13, "mean_states_per_eV_per_atom_in_ranges_from_the_fermi_level": {"−1.5 to 0 eV": 1.7, "−0.3 to 0 eV": 0.93, "0 to 0.3 eV": 1.11, "0 to 1.5 eV": 0.58}, "shares_at_the_fermi_level_percent": {"Ni 3d": 89, "Mn 3d": 2, "Al 3p": 1, "the rest": 8}, "states_at_the_fermi_level_per_eV_per_atom_of_its_element": {"Mn 3d": 0.35, "Ni 3d": 1.14, "Al 3p": 0.25}}, "ground_state": {"method": "r²SCAN", "program": "our DFT code", "energy_above_hull_meV_per_atom": 23, "magnetic_order": "ferromagnetic"}, "notes_on_the_results": {"notes": ["Within 1.5 eV of the Fermi level the density of states, per eV and atom and averaged over about 0.1 eV, is highest (3.02) at −1.05 eV. Within 1.5 eV of the Fermi level it is lowest (0.28) at +1.00 eV."]}, "run_times": {"this_property": ["Our DFT code, r²SCAN single point with density of states (16 atoms, 245 k-points, 1,690-point k-mesh for the density of states, spin-polarised): 67 s on 16 vCPUs (AMD EPYC)."]}}